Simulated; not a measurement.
{"formula": "DyCuPb", "space_group": "P6_3mc", "property": "orbital make-up of the electronic states", "method": {"name": "r²SCAN, with Löwdin's projections of the states", "program": "our DFT code", "known_error": "In our tests on 61 crystals, our DFT code and VASP agreed within 0.05 eV on a centre and 1 point on a share nine times in ten, but another choice of orbitals often changes a share by 10 to 60% of itself, and typically moves a centre by 0.1 eV, or by 0.3 for an early metal's d and 0.7 for a metal's p."}, "notes": ["Our DFT code projects the states on free atoms' orbitals, made orthogonal by Löwdin's method, and our own script averages over energy, so counts and shares are approximate.", "A shell's centre is the mean energy of the middle 80% of its filled states, over all its element's atoms, and its marks are the means around their 10% and 90% points. Its count includes its share of the bonds, so a formally empty shell has one too.", "Energies are from the Fermi level, and states are counted down to −12 eV, or −17 for Dy 5d, Pb 6s and Pb 6p. A shell may have gaps between its marks, so its centre is a mean and needn't be a level. Weight in a distant band can pull a mark far out, and the centre too.", "Densities of states are of both spins, and are converged to about 5%, except beside narrow peaks and in dips. Those at the Fermi level are averaged over about 0.1 eV, so beside a steep edge they take in its tail.", "The rest of the states lies in shells that aren't named, such as most elements' outer s, or in no orbital, as between the atoms. Most metals' empty p shells aren't projected on, so their neighbours' counts and shares take in part of that weight.", "The d shell of Dy is wide enough to take in part of the neighbours' states, so its weight in the filled states and at the Fermi level can be too high.", "These states are calculated without spin–orbit coupling, which would split Pb 6p.", "The remaining notes are on the crystal's structure and ground state.", "A real form can lie above another if it is made at high pressure or temperature. DFT can also misrank two forms, as r²SCAN puts rutile above anatase, and hcp Co above bcc.", "Dy is calculated as trivalent, with its 4f electrons held in the core, so their moment and levels are left out. Its PAW file is pslibrary's, regenerated with an added f projector that was set by agreement with VASP.", "The ground state's values with spin–orbit coupling are our DFT code's without it, plus the changes that VASP finds in r²SCAN, since our DFT code can't add it with our PAW files that hold 4f electrons in the core."], "values": {"filled_shells": {"Dy 5d": {"electrons_per_atom": 2.2, "centre_eV": -2.59, "lower_mark_eV": -7.3, "upper_mark_eV": -0.8}, "Cu 3d": {"electrons_per_atom": 9.7, "centre_eV": -3.44, "lower_mark_eV": -3.9, "upper_mark_eV": -2.7}, "Pb 6s": {"electrons_per_atom": 1.5, "centre_eV": -9.51, "lower_mark_eV": -10.2, "upper_mark_eV": -6.2}, "Pb 6p": {"electrons_per_atom": 3.2, "centre_eV": -2.74, "lower_mark_eV": -4.9, "upper_mark_eV": -1.1}}, "states_at_the_fermi_level_per_eV_per_atom": 0.12, "mean_states_per_eV_per_atom_in_ranges_from_the_fermi_level": {"−1.5 to 0 eV": 0.43, "−0.3 to 0 eV": 0.069, "0 to 0.3 eV": 0.22, "0 to 1.5 eV": 0.44}, "shares_at_the_fermi_level_percent": {"Dy 5d": 61, "Pb 6p": 20, "Cu 3d": 9, "Pb 6s": 1, "the rest": 9}, "states_at_the_fermi_level_per_eV_per_atom_of_its_element": {"Dy 5d": 0.22, "Cu 3d": 0.033, "Pb 6s": 0.003, "Pb 6p": 0.072}}, "structure": {"cell": {"a": 4.567, "c": 7.367}, "sites": [["Dy", "2a", 0, 0, 0], ["Cu", "2b", "1/3", "2/3", 0.1693], ["Pb", "2b", "1/3", "2/3", 0.7697]], "relaxed_in": "r²SCAN", "starting_structure": "a calculated one from the Materials Project"}, "ground_state": {"method": "r²SCAN", "program": "our DFT code", "energy_above_hull_meV_per_atom": 27, "magnetic_order_without_4f_moments": "none"}, "notes_on_the_results": {"notes": ["Within 1.5 eV of the Fermi level the density of states, per eV and atom and averaged over about 0.1 eV, is highest (1.20) at −1.45 eV. It stays above half of that from −2.12 to −1.07 eV, which reaches beyond those 1.5 eV. Within 1.5 eV of the Fermi level it is lowest (0.057) at −0.20 eV.", "The remaining notes are on the crystal's structure and ground state.", "The crystal lies 27 meV per atom above another structure of this formula, one built by analogy with a form of DyAuPb, in space group F-43m."]}, "run_times": {"this_property": ["Our DFT code, r²SCAN single point with density of states (6 atoms, 405 k-points, 2,601-point k-mesh for the density of states): 59 s on 4 vCPUs (AMD EPYC)."]}}